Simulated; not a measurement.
{"formula": "TiNiCuIn", "space_group": "F-43m", "property": "plasma frequency and Fermi velocity", "method": {"name": "r²SCAN", "program": "The DFT code and BoltzTraP2 26.3.1", "known_error": "In our tests on 28 metals, its plasma frequencies missed the measured ones by 13% in the median and were mostly too high, most of all in the magnets Fe and FeSn, at 1.7 and 2.6 times the measured."}, "notes": ["BoltzTraP2 interpolated the bands from 120 irreducible k-points. The sums over the Fermi surface are at 300 K, without spin–orbit coupling. The plasma frequency is Drude's, unscreened. All electrons are taken to have one mean free path λ, which isn't calculated. Correlations that make electrons heavier are left out."], "structure": {"cell": {"a": 6.126}, "sites": [["Ti", "4a", 0, 0, 0], ["Ni", "4c", 0.25, 0.25, 0.25], ["Cu", "4d", 0.75, 0.75, 0.75], ["In", "4b", 0.5, 0.5, 0.5]], "relaxed_in": "r²SCAN", "starting_structure": "a calculated one from the Open Quantum Materials Database"}, "values": {"plasma_frequency_eV": 3.25, "rms_fermi_velocity_1e5_m_per_s": 3.57, "resistivity_times_mean_free_path_1e-16_ohm_m2": 17.0}, "ground_state": {"method": "r²SCAN", "program": "dft", "energy_above_hull_meV_per_atom": 12, "magnetic_order": "none"}, "notes_on_the_results": {"notes": ["On their own k-mesh, these sums have 0.46 states per eV and atom at the Fermi level."]}, "run_times": {"this_property": ["r²SCAN single point with band energies, 3 runs (4 atoms, 9×9×9 k-mesh): from 7 s (bands at 56 k-points) to 14 s (bands at 320 k-points) on 4 vCPUs (AMD EPYC), summing to 30 s.", "BoltzTraP2, band interpolation and Boltzmann transport, 2 runs (4 atoms, 4 bands): 5 s (56 irreducible k-points) and 6 s (120 irreducible k-points) on 4 vCPUs (AMD EPYC).", "Together these used 2.7 vCPU-minutes."]}}